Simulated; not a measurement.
{"formula": "C16H10O10Zn2", "space_group": "P-1", "property": "effective masses", "method": {"name": "r²SCAN+rVV10 without spin–orbit coupling or phonons, as the bare bands' conductivity masses, averaged over each edge's carriers at 300 K", "program": "The DFT code and BoltzTraP2 26.3.1"}, "notes": ["A carrier's mass is the harmonic mean over directions.", "The distance to the next band is the least at one k-point, among the states within 0.1 eV of the edge.", "Values are capped at 50 mₑ. A heavier mass is only rough, and the interpolation's noise can make it far too light.", "Coordinates of k are in the reciprocal axes of the conventional cell.", "The remaining notes are on the crystal's structure and ground state.", "The gap in r²SCAN+rVV10 is typically 20 to 30% too narrow, by our tests."], "caution": "Some of these results are doubtful; see the notes after them.", "structure": {"cell": {"a": 4.753, "b": 6.597, "c": 11.752, "alpha": 83.16, "beta": 86.19, "gamma": 85.34}, "sites": [["Zn", "2i", 0.0562, 0.2578, 0.1378], ["H", "2i", 0.0635, 0.7904, 0.0626], ["H", "2i", 0.1223, 0.1563, 0.4678], ["H", "2i", 0.1426, 0.7002, 0.6348], ["H", "2i", 0.2811, 0.2008, 0.9397], ["H", "2i", 0.4397, 0.9751, 0.6071], ["C", "2i", 0.0995, 0.4442, 0.5404], ["C", "2i", 0.1924, 0.2387, 0.5338], ["C", "2i", 0.2028, 0.5404, 0.6273], ["C", "2i", 0.3529, 0.8939, 0.2135], ["C", "2i", 0.375, 0.1352, 0.6117], ["C", "2i", 0.3839, 0.4373, 0.7062], ["C", "2i", 0.4721, 0.2309, 0.6992], ["C", "2i", 0.498, 0.4414, 0.2114], ["O", "2i", 0.0967, 0.2585, 0.9722], ["O", "2i", 0.1736, 0.0287, 0.25], ["O", "2i", 0.2376, 0.4748, 0.1965], ["O", "2i", 0.352, 0.6973, 0.8348], ["O", "2i", 0.3928, 0.8675, 0.1093]], "relaxed_in": "r²SCAN+rVV10", "starting_structure": "a measured one from the Crystallography Open Database"}, "values": {"electron_mass_mₑ": 8.5, "electron_masses_by_direction_mₑ": {"at 4° from a": 3.4, "at 14° from the normal to the ac plane": 25, "at 16° from c": "over 50"}, "electron_mass_within_layers_mₑ": 6.1, "electron_density_of_states_mass_mₑ": 8.4, "effective_density_of_conduction_states_at_300_K_per_cm3": 6.1e+20, "conduction_bottom_at": "zone-boundary point k = (0.5, 0.5, 0.5)", "distance_to_the_next_conduction_band_eV": 0.49, "hole_mass_mₑ": 4.2, "hole_masses_by_direction_mₑ": {"at 2° from a": 1.6, "at 3° from b": 14, "normal to the ab plane": "over 50"}, "hole_mass_within_layers_mₑ": 2.8, "hole_density_of_states_mass_mₑ": 5.2, "effective_density_of_valence_states_at_300_K_per_cm3": 3e+20, "valence_top_at": "zone-boundary point k = (0.5, 0.5, 0)", "distance_to_the_next_valence_band_eV": 0.46}, "ground_state": {"method": "r²SCAN+rVV10", "program": "dft", "energy_above_hull_meV_per_atom": 158, "magnetic_order": "none"}, "notes_on_the_results": {"notes": ["The conduction band comes within 0.02 eV of its bottom at the zone-boundary point k = (0.5, 0.5, 0) too.", "Electrons, whose edge lies at the zone-boundary point k = (0.5, 0.5, 0.5): 3.42 mₑ at 4° from a, 25.1 at 14° from the normal to the ac plane and 53 at 16° from c, with a harmonic mean of 8.54. Within the layers the mass runs from 3.43 mₑ at 2° from a to 26.9 at 7° from b, with a harmonic mean of 6.09. Their band comes within 0.02 eV of that edge at the zone-boundary point k = (0.5, 0.5, 0), where the gap counts as direct. Their density-of-states mass, with all bands and valleys, is 8.42 mₑ. At the edge's own wavevector, the next band lies 0.70 eV higher. Among the states within 0.1 eV of the edge, that vertical distance falls to about 0.49 eV.", "Holes, whose edge lies at the zone-boundary point k = (0.5, 0.5, 0): 1.56 mₑ at 2° from a, 14.3 at 3° from b and 230 normal to the ab plane, with a harmonic mean of 4.20. Within the layers the mass runs from 1.56 mₑ at 2° from a to 14.3 at 3° from b, with a harmonic mean of 2.82. Their density-of-states mass, with all bands and valleys, is 5.22 mₑ. At the edge's own wavevector, the next band lies 0.52 eV lower. Among the states within 0.1 eV of the edge, that vertical distance falls to about 0.46 eV.", "HSE06 puts the valence top at zone-boundary point k = (0.5, 0.5, 0.5), so the holes' masses may differ from these.", "The remaining notes are on the crystal's structure and ground state.", "Its volume ends 6% smaller than in the measured structure from which it began. The calculation leaves out thermal and zero-point expansion."], "on_the_method": {"known_error": "We have no test on bands as narrow as its electrons' and holes', whose masses depend strongly on the functional, and whose real carriers often hop as small polarons."}}, "run_times": {"this_property": ["r²SCAN+rVV10 single point with band energies, 6 runs (38 atoms, 30 k-points): from 7 s (bands at 1 k-point) to 44 s (bands at 207 k-points) on 16 vCPUs (AMD EPYC), summing to 2.2 min.", "BoltzTraP2, band interpolation and Boltzmann transport (38 atoms, 2 bands, 297 irreducible k-points): 5 s on 4 vCPUs (AMD EPYC).", "Together these used 36 vCPU-minutes."]}}